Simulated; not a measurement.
{"formula": "Sc6Pd5Sb", "space_group": "Cmmm", "property": "Mössbauer parameters", "of": {"nucleus": "121Sb"}, "method": {"name": "r²SCAN", "program": "dft", "known_error": "In our tests its isomer shifts missed 16 measured ones by 0.5 mm/s on average, and its quadrupole couplings missed 83 measured ones of various elements, three of them Sb's, by 10% in the median."}, "notes": ["The parameters are for atoms at rest. Velocities are for the γ ray of 37.13 keV. The coupling is eQVzz, for the ground level's tabulated quadrupole moment Q of −543 mb (Stone, IAEA, INDC(NDS)-0833, 2021).", "The isomer shift is against InSb, from the density at the nucleus by a straight line that is fitted to the measured shifts of 16 sites. In our tests that line put InSb itself at +0.47 mm/s, and not at zero. How well it ranks similar crystals hasn't been tested.", "Spin–orbit coupling is left out, which can move the gradients at and beside Sb. In our tests it moved some heavy elements' by next to nothing, and Bi's in Bi₂Se₃ by over half.", "Where the asymmetry is near 1, the signs and Vzz's axis say little."], "values": {"sites": {"Sb": {"isomer_shift_mm_per_s": 0.99, "quadrupole_coupling_mm_per_s": -0.95, "Vzz_1e21_V_per_m2": 2.17, "asymmetry": 0.95, "Vzz_axis": "along b"}}}, "structure": {"cell": {"a": 4.718, "b": 14.282, "c": 6.666}, "sites": [["Sc", "4k", 0, 0, 0.238], ["Sc", "8n", 0, 0.3278, 0.2428], ["Pd", "2b", 0.5, 0, 0], ["Pd", "4i", 0, 0.1613, 0], ["Pd", "4j", 0, 0.1736, 0.5], ["Sb", "2c", 0.5, 0, 0.5]], "relaxed_in": "r²SCAN", "starting_structure": "a calculated one from the Alexandria database"}, "ground_state": {"method": "r²SCAN", "program": "dft", "energy_above_hull_meV_per_atom": 57, "magnetic_order": "none"}, "notes_on_the_results": {"notes": ["By Löwdin's projections, Sb's valence shell holds 1.58 s and 4.04 p electrons, of which the p orbital along the axis of Vzz holds 1.35 electrons, and the two across it 1.35 each on average. These counts move charge from anions to cations, so they compare only between sites with like neighbours, and to about 0.03 electron. In our tests an imbalance of under 0.2 electron followed the gradient poorly. In a few test crystals an s electron was worth about −19 mm/s of shift, and a p electron +1."]}, "run_times": {"this_property": ["r²SCAN single point with electric field gradients (12 atoms, 900 k-points): 19 s on 16 vCPUs (Intel Xeon).", "r²SCAN single point with electric field gradients (12 atoms, 384 k-points): 30 s on 4 vCPUs (Intel Xeon).", "r²SCAN single point (12 atoms, 384 k-points): 64 s on 4 vCPUs (Intel Xeon).", "Together these used 11 vCPU-minutes."]}}